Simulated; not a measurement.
{"material": "amorphous SiO₂/largely crystalline HfO₂ with an oxide layer of 50% Ge and 50% Lu", "family": "dipole layers between amorphous silica and largely crystalline hafnia", "design": {"dopant": "Ge", "codopant": "Lu", "share": 50}, "added_cations_1e14_per_cm2": {"Ge": 3.63, "Lu": 3.63}, "method": "Learned potentials made this structure. NEP89 quenched the two films, and PET-MAD relaxed them, and then, with every mass set to 25 u, melted the middle of the stack at 5000 K, held it at 3200 K for 4.5 ps, cooled it to 1400 K in 9 ps and then to 100 K, and relaxed it. r²SCAN at 500 eV (PAW, Γ point, dipole correction) then relaxed it for up to 12 steps, towards 0.12 eV/Å. Atoms tagged 0 stayed where the potentials put them, and those tagged 2 moved as one body. The undoped stacks' and crystalline oxides' values were calculated beforehand in the DFT code, with the same PAW files. A threshold shift is the vacuum step of a blank, which is the same stack with a layer of HfO₂, less this stack's.", "check_against_measurements": "This method missed its check: for six elements, differences between mean shifts were 0.32 V off, where 0.25 was allowed and predicting no change gives 0.44. That supports a large change's direction, and not its size. The other quantities are unchecked. No measured shift was compared for Ge. No measured shift was compared for Lu.", "limits": "There is no silicon channel, gate metal or fixed charge, and the layer was put at the interface by hand. The potentials have no explicit long-range electrostatics. PET-MAD's energies favour large dipoles more than r²SCAN's do, so it probably exaggerates differences between layers. The slab's free faces can set its gap. The melt's height is fixed by an assumed volume for each oxide, which the added thickness mostly repeats.", "note": "This is one small glass. Its step scatters from glass to glass by 0.6 to 1.2 V, depending on the layer, so only the mean of many is a prediction. A state's shares are as the DFT code divides it among the atoms, and another division would give other shares.", "zero_of_the_shifts": "The blank only adds HfO₂ to HfO₂, which should shift nothing, yet its vacuum step lies 0.26 ± 0.05 V from that of the stack with no layer, for an unknown cause. So the zero of these shifts is unsure by about that much, and those from the blank were mostly more negative than the measured ones. This layer's mean shift is negative from the blank and positive from the stack with no layer, so the calculation doesn't show which way it moves a threshold.", "threshold_shift_of_all_cells_V": {"mean": -0.124, "standard_error": 0.075, "cells": 124, "mean_from_the_stack_with_no_layer": 0.142}, "r2SCAN": {"vacuum_step_hafnia_less_silica_eV": -1.651, "slab_gap_eV": 4.221, "highest_filled_state_shares": {"Si": 0.02, "O": 0.91, "Hf": 0.04, "Lu": 0.04, "Ge": 0.0}, "lowest_empty_state_shares": {"Si": 0.0, "O": 0.41, "Hf": 0.59, "Lu": 0.0, "Ge": 0.0}, "threshold_shift_V": -0.654, "largest_force_left_eV_per_angstrom": 0.067, "dopants": {"Ge": {"effective_coordination_number": 3.96, "oxygen_bond_angstrom": 1.765, "share_of_its_oxygens_on_Si": 0.6, "share_of_its_oxygens_on_Hf": 0.27}, "Lu": {"effective_coordination_number": 5.15, "oxygen_bond_angstrom": 2.195, "share_of_its_oxygens_on_Si": 0.33, "share_of_its_oxygens_on_Hf": 0.72}}, "Si_O_Si_bridges": 40, "oxygens_on_one_Si": 17, "O_O_bonds": 0}, "structure_from_the_learned_potentials": {"cell_angstrom": [10.5, 10.5, 29.0], "elements": "Si O Si Si Si O O Si O O Si O O O O O Si O Si O O O O Si O Si Si O O O O Si O O O Si Si Si O O O Si Si Si Si O Si O O O O O O Si O O Si O O O O O O O O O Si O O Si O O Hf Hf O O O O Hf O Hf O O O O O O O Hf O O O O Hf Hf O O O Hf Hf O O Hf Hf O O O Hf O O O O O O O Hf Hf O Hf O O O O O O O O Hf O Hf O Hf Hf O O Hf O Hf O Hf O Hf Hf O Lu Ge O O O O O Ge O O Ge O O O Ge O O Lu Lu O O Lu", "tags": "0001010000011000011101010110001101000011101101101010110000110100111010112122212111221112112122221221222122112211222122111122111212112112212211111111111111111111111111", "positions_angstrom": [[4.517, 4.554, 6.144], [3.075, 4.313, 6.838], [4.161, 9.939, 6.161], [5.622, 7.433, 10.606], [8.043, 7.101, 6.227], [3.997, 0.13, 10.171], [4.951, 3.144, 5.488], [3.866, 0.668, 8.642], [1.1, 3.578, 8.504], [8.564, 9.489, 8.593], [5.426, 1.963, 6.505], [8.583, 8.116, 10.877], [7.412, 1.728, 12.989], [9.339, 2.092, 8.232], [1.422, 2.11, 6.397], [8.844, 5.83, 5.63], [1.598, 0.598, 6.978], [6.38, 8.543, 9.726], [2.397, 1.504, 12.748], [7.503, 10.493, 10.994], [9.036, 8.365, 6.289], [5.835, 2.61, 14.843], [6.899, 2.22, 7.07], [7.003, 5.902, 13.069], [2.257, 0.732, 8.456], [7.176, 3.003, 13.951], [7.816, 9.238, 10.016], [7.51, 6.721, 7.724], [4.508, 1.939, 7.859], [8.569, 0.456, 6.336], [10.339, 8.528, 12.837], [9.459, 7.467, 12.035], [5.689, 4.797, 7.251], [4.345, 4.638, 14.589], [2.621, 10.382, 5.942], [6.006, 6.187, 8.023], [9.541, 4.578, 6.346], [8.461, 1.982, 6.851], [6.323, 6.757, 11.882], [6.91, 4.297, 12.924], [0.037, 6.537, 11.277], [9.264, 9.726, 7.125], [4.283, 3.015, 14.625], [5.256, 5.631, 15.652], [1.624, 3.633, 6.951], [1.766, 2.417, 11.557], [9.305, 1.213, 16.825], [5.227, 0.574, 5.69], [5.43, 9.96, 13.223], [0.638, 4.596, 6.087], [2.396, 7.308, 13.036], [5.017, 7.252, 7.302], [1.398, 1.441, 14.061], [3.231, 9.459, 11.033], [9.304, 4.631, 7.98], [4.519, 5.859, 5.153], [5.155, 7.275, 5.676], [0.322, 10.137, 7.17], [8.606, 6.411, 13.059], [2.654, 10.41, 12.28], [6.736, 7.377, 5.292], [2.13, 7.76, 18.075], [4.384, 8.617, 5.255], [4.37, 9.854, 7.801], [2.076, 8.382, 10.533], [10.15, 3.637, 10.469], [0.97, 3.883, 11.475], [8.979, 3.137, 5.829], [4.383, 8.259, 11.351], [10.008, 3.449, 8.864], [3.73, 2.28, 13.283], [0.708, 6.536, 15.265], [3.674, 2.916, 22.327], [1.897, 6.52, 19.722], [8.918, 1.506, 21.841], [3.676, 1.544, 23.801], [1.927, 4.034, 22.024], [2.1, 10.326, 18.199], [0.176, 2.92, 22.322], [0.403, 1.147, 16.556], [5.488, 1.367, 19.682], [0.429, 4.187, 12.95], [5.423, 1.506, 21.841], [3.672, 6.804, 23.772], [4.182, 5.116, 16.99], [0.18, 5.362, 19.931], [7.224, 0.094, 19.842], [1.93, 9.291, 22.013], [5.396, 6.601, 19.776], [0.148, 0.165, 19.886], [7.175, 4.365, 23.845], [3.764, 5.354, 19.75], [3.671, 4.362, 23.847], [0.178, 8.174, 22.293], [5.423, 5.512, 23.41], [8.923, 4.031, 22.03], [9.993, 9.089, 15.731], [3.681, 9.6, 23.831], [8.928, 0.25, 23.418], [7.084, 9.107, 18.342], [5.423, 4.032, 22.035], [0.177, 4.364, 23.84], [7.178, 8.171, 22.297], [3.589, 3.823, 18.389], [0.174, 6.804, 23.765], [5.42, 6.759, 21.819], [3.741, 0.14, 20.096], [8.915, 6.516, 19.633], [5.432, 9.289, 22.016], [1.927, 6.764, 21.814], [8.85, 7.932, 18.281], [7.286, 2.654, 20.08], [7.172, 1.546, 23.802], [0.179, 9.602, 23.831], [0.177, 1.545, 23.792], [8.896, 1.264, 19.782], [3.679, 8.172, 22.294], [7.172, 6.804, 23.773], [7.245, 3.998, 17.994], [3.629, 7.91, 20.195], [1.832, 5.16, 18.085], [0.043, 2.706, 20.093], [8.919, 6.761, 21.815], [7.182, 9.601, 23.836], [6.959, 5.37, 19.425], [5.457, 2.889, 18.218], [8.955, 0.05, 17.943], [1.926, 5.512, 23.403], [8.4, 0.889, 15.558], [7.172, 2.918, 22.328], [3.714, 2.64, 20.16], [0.916, 8.326, 14.473], [8.924, 5.512, 23.406], [0.253, 7.858, 20.097], [7.148, 7.832, 20.181], [5.43, 0.25, 23.42], [1.931, 1.508, 21.839], [0.227, 3.943, 18.436], [8.927, 9.289, 22.014], [1.93, 0.25, 23.417], [1.925, 2.62, 18.275], [1.943, 1.185, 19.727], [3.746, 9.276, 18.619], [5.379, 7.892, 18.268], [4.307, 8.273, 13.914], [1.47, 2.236, 15.644], [4.433, 7.076, 15.675], [8.38, 3.508, 14.881], [5.483, 6.18, 9.567], [0.632, 3.725, 16.059], [5.364, 10.456, 18.159], [8.351, 9.604, 15.286], [2.657, 8.822, 15.188], [8.93, 2.498, 17.819], [6.96, 0.068, 12.701], [6.241, 6.389, 14.388], [7.13, 9.003, 16.33], [8.047, 9.469, 13.588], [1.758, 6.815, 11.465], [2.077, 5.091, 11.046], [6.554, 5.03, 16.506], [0.22, 9.163, 18.291], [2.545, 6.476, 16.422], [9.056, 5.052, 18.052], [3.226, 2.557, 15.858], [9.972, 4.833, 14.579]]}, "structure_after_r2SCAN": {"cell_angstrom": [10.5, 10.5, 29.0], "elements": "Si O Si Si Si O O Si O O Si O O O O O Si O Si O O O O Si O Si Si O O O O Si O O O Si Si Si O O O Si Si Si Si O Si O O O O O O Si O O Si O O O O O O O O O Si O O Si O O Hf Hf O O O O Hf O Hf O O O O O O O Hf O O O O Hf Hf O O O Hf Hf O O Hf Hf O O O Hf O O O O O O O Hf Hf O Hf O O O O O O O O Hf O Hf O Hf Hf O O Hf O Hf O Hf O Hf Hf O Lu Ge O O O O O Ge O O Ge O O O Ge O O Lu Lu O O Lu", "tags": "0001010000011000011101010110001101000011101101101010110000110100111010112122212111221112112122221221222122112211222122111122111212112112212211111111111111111111111111", "positions_angstrom": [[4.517, 4.554, 6.144], [3.075, 4.313, 6.838], [4.161, 9.939, 6.161], [5.674, 7.43, 10.62], [8.043, 7.101, 6.227], [4.076, 0.193, 10.164], [4.951, 3.144, 5.488], [3.866, 0.668, 8.642], [1.1, 3.578, 8.504], [8.564, 9.489, 8.593], [5.426, 1.963, 6.505], [8.568, 8.054, 10.795], [7.716, 1.749, 12.8], [9.339, 2.092, 8.232], [1.422, 2.11, 6.397], [8.844, 5.83, 5.63], [1.598, 0.598, 6.978], [6.38, 8.538, 9.7], [2.533, 1.553, 12.636], [7.568, 10.5, 10.9], [9.036, 8.365, 6.289], [6.068, 2.539, 14.612], [6.899, 2.22, 7.07], [7.204, 5.825, 12.932], [2.257, 0.732, 8.456], [7.382, 3.026, 13.723], [7.822, 9.214, 9.98], [7.51, 6.721, 7.724], [4.508, 1.939, 7.859], [8.569, 0.456, 6.336], [10.429, 8.456, 12.674], [9.589, 7.41, 11.82], [5.689, 4.797, 7.251], [4.682, 4.621, 14.378], [2.621, 10.382, 5.942], [6.006, 6.187, 8.023], [9.541, 4.578, 6.346], [8.461, 1.982, 6.851], [6.31, 6.802, 11.967], [7.03, 4.245, 12.634], [0.174, 6.61, 10.938], [9.264, 9.726, 7.125], [4.533, 3.01, 14.423], [5.56, 5.615, 15.481], [1.624, 3.633, 6.951], [1.879, 2.441, 11.441], [9.551, 1.312, 16.662], [5.227, 0.574, 5.69], [5.567, 10.116, 13.137], [0.638, 4.596, 6.087], [2.478, 7.341, 12.852], [5.017, 7.252, 7.302], [1.573, 1.522, 13.966], [3.308, 9.489, 10.964], [9.304, 4.631, 7.98], [4.519, 5.859, 5.153], [5.155, 7.275, 5.676], [0.322, 10.137, 7.17], [8.796, 6.299, 12.782], [2.727, 10.413, 12.23], [6.736, 7.377, 5.292], [2.458, 7.898, 17.891], [4.384, 8.617, 5.255], [4.37, 9.854, 7.801], [2.226, 8.41, 10.363], [10.199, 3.655, 10.466], [1.102, 3.918, 11.363], [8.979, 3.137, 5.829], [4.469, 8.326, 11.346], [10.008, 3.449, 8.864], [3.906, 2.301, 13.095], [0.906, 6.621, 15.148], [3.987, 3.041, 22.14], [2.196, 6.655, 19.53], [9.23, 1.63, 21.654], [3.989, 1.669, 23.614], [2.24, 4.159, 21.838], [2.43, 10.47, 18.013], [0.488, 3.044, 22.135], [0.656, 1.206, 16.456], [5.771, 1.465, 19.509], [0.668, 4.31, 12.851], [5.735, 1.63, 21.654], [3.985, 6.928, 23.585], [4.371, 5.193, 16.726], [0.489, 5.488, 19.773], [7.521, 0.224, 19.693], [2.242, 9.415, 21.826], [5.708, 6.726, 19.591], [0.447, 0.286, 19.667], [7.487, 4.489, 23.658], [4.087, 5.488, 19.519], [3.984, 4.486, 23.66], [0.49, 8.299, 22.106], [5.735, 5.637, 23.224], [9.236, 4.156, 21.843], [10.233, 9.19, 15.551], [3.993, 9.725, 23.644], [9.24, 0.374, 23.232], [7.387, 9.221, 18.184], [5.735, 4.157, 21.848], [0.489, 4.489, 23.653], [7.49, 8.295, 22.11], [3.876, 3.943, 18.192], [0.486, 6.929, 23.578], [5.733, 6.884, 21.632], [4.042, 0.259, 19.927], [9.223, 6.633, 19.455], [5.744, 9.413, 21.829], [2.24, 6.888, 21.628], [9.164, 8.04, 18.103], [7.594, 2.79, 19.896], [7.484, 1.671, 23.615], [0.492, 9.726, 23.644], [0.489, 1.67, 23.605], [9.203, 1.364, 19.605], [3.991, 8.296, 22.108], [7.484, 6.929, 23.586], [7.537, 4.07, 17.975], [3.945, 8.035, 20.018], [2.105, 5.302, 17.902], [0.362, 2.821, 19.915], [9.231, 6.885, 21.629], [7.494, 9.726, 23.649], [7.294, 5.498, 19.362], [5.719, 2.983, 18.083], [9.196, 0.144, 17.77], [2.239, 5.637, 23.217], [8.666, 0.986, 15.382], [7.485, 3.042, 22.141], [3.977, 2.763, 19.982], [1.076, 8.355, 14.271], [9.237, 5.636, 23.219], [0.578, 7.995, 19.897], [7.448, 7.978, 19.992], [5.742, 0.374, 23.233], [2.243, 1.632, 21.652], [0.52, 4.077, 18.267], [9.24, 9.414, 21.827], [2.243, 0.375, 23.23], [2.216, 2.74, 18.068], [2.244, 1.317, 19.538], [4.052, 9.397, 18.449], [5.67, 7.993, 18.069], [4.423, 8.422, 13.718], [1.727, 2.304, 15.548], [4.754, 7.073, 15.301], [8.552, 3.602, 14.647], [5.526, 6.173, 9.589], [0.855, 3.787, 15.923], [5.673, 10.567, 17.996], [8.586, 9.703, 15.127], [2.815, 8.797, 15.069], [9.206, 2.594, 17.658], [7.12, 0.132, 12.607], [6.798, 6.151, 14.424], [7.397, 9.092, 16.189], [8.191, 9.502, 13.458], [1.876, 6.833, 11.267], [2.202, 5.109, 10.87], [6.735, 5.063, 16.55], [0.535, 9.294, 18.059], [2.827, 6.632, 16.2], [9.339, 5.156, 17.911], [3.494, 2.584, 15.679], [10.161, 4.915, 14.477]]}, "run_times": ["melt and quench of 2 cells with the learned potential PET-MAD, 64 runs (166 atoms): 2,081 to 5,269 s each on 4 vCPUs (AMD EPYC, Intel Xeon).", "r²SCAN relaxation, 128 runs (166 atoms): 111 to 739 s each on 16 vCPUs (AMD EPYC, Intel Xeon).", "HSE06 single point, 4 runs (166 atoms): 415 to 2,049 s each on 16 vCPUs (AMD EPYC, Intel Xeon)."]}